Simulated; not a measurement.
{"material": "amorphous Si₂Ta₂O₉ on InGaP₂", "family": "amorphous insulators on silicon, germanium and other cubic channels", "design": {"channel": "InGaP2", "host": "Ta", "guest": "Si", "share": 0.5, "nitrogen": 0}, "what": "one cell of amorphous Si₂Ta₂O₉", "formula": "Ta16O72Si16", "method": "Quenched from the melt with the learned potential PET-MAD, which also gave the vibrations, and relaxed with its cell in r²SCAN (our DFT code). The gap with vibrations is from one snapshot, so its difference from the gap at rest is noisy. A gap is at Γ. It passes over one filled level for every 20 anions, and up to as many empty ones that are spread over fewer than ten atoms. The optical permittivity is from r²SCAN in VASP.", "check_against_measurements": {"summary": "This method failed its check, against internal photoemission from one group on 12 channels and photoemission from seven groups on silicon. Between channels, a change in the insulator's conduction edge over the channel's valence edge was 0.68 eV off (root mean square), where 0.5 was allowed and predicting no change gives 0.70. A change of insulator was 0.69 eV off for electrons, against 0.64, and 0.87 for holes, against 0.92. Without silica, both were about twice as far off as predicting no change. Against internal photoemission, the conduction edges of insulators other than silica lay 0.5 eV too low on silicon, on average, and 0.5 eV too high on germanium. Barriers for holes were 0.7 eV too high on average, and Al₂O₃'s and HfO₂'s on silicon 0.9 to 2.3 eV too high. Nine of the alloy channels weren't compared, SiGe among them. The channel's gap, which the barrier for electrons subtracts, is unchecked, as are the density, the permittivity and the bonds.", "properties": {}}, "caveats": ["By our own rule, a cell is partly crystallised if its cations' strongest Bragg peak is over half a perfect crystal's. Glassy ones have 0.15 to 0.4 of it, and some lie between.", "The hybrid's gaps of these glasses can miss those of real films by about 2 eV either way. Silica's is 9.9 eV against a measured 8.9 (Afanas'ev and Stesmans, 2000)."], "quench_ps": 13.8, "partly_crystallised": false, "density_g_cm3": 4.666, "optical_permittivity_zz": 2.974, "gap_ev": {"r2scan": 4.275, "hse06": 5.365, "dielectric_dependent_pbe0": 6.949, "dielectric_dependent_pbe0_with_vibrations": 6.491}, "cations": {"Si": {"anions_around": 4.0, "median_bond_angstrom": 1.619}, "Ta": {"anions_around": 5.312, "median_bond_angstrom": 1.935}}, "largest_force_left_ev_angstrom": 0.052, "structure_from_learned_potential": {"lattice_angstrom": [[11.769, 0.0, 0.0], [0.0, 11.769, 0.0], [0.0, 0.0, 11.769]], "sites_fractional": [["Si", 0.1517, 0.7482, 0.732], ["Si", 0.1151, 0.9996, 0.3581], ["O", 0.0508, 0.0688, 0.6734], ["O", 0.8397, 0.0408, 0.578], ["O", 0.577, 0.4271, 0.9833], ["O", 0.3342, 0.4029, 0.3501], ["O", 0.1087, 0.9769, 0.0031], ["Ta", 0.1614, 0.7178, 0.2415], ["O", 0.4261, 0.7192, 0.506], ["O", 0.835, 0.6093, 0.6434], ["Si", 0.7888, 0.8846, 0.071], ["O", 0.0681, 0.0169, 0.2294], ["O", 0.9061, 0.964, 0.8494], ["Ta", 0.4052, 0.3486, 0.7442], ["Si", 0.2415, 0.0348, 0.9783], ["Si", 0.0323, 0.9413, 0.1209], ["O", 0.5146, 0.2818, 0.8313], ["O", 0.0923, 0.4083, 0.0168], ["O", 0.2852, 0.7964, 0.1736], ["O", 0.2357, 0.1531, 0.0422], ["O", 0.3329, 0.1998, 0.6739], ["Si", 0.8343, 0.6212, 0.0686], ["Ta", 0.0453, 0.003, 0.8281], ["O", 0.5602, 0.0891, 0.5644], ["Ta", 0.409, 0.0842, 0.5548], ["O", 0.6625, 0.946, 0.4245], ["O", 0.1588, 0.2792, 0.2048], ["Ta", 0.1848, 0.2116, 0.762], ["O", 0.6384, 0.6549, 0.5428], ["O", 0.9102, 0.4275, 0.4216], ["O", 0.1415, 0.3377, 0.4335], ["O", 0.8561, 0.3335, 0.6664], ["O", 0.5681, 0.7533, 0.3439], ["O", 0.9031, 0.9579, 0.0846], ["Ta", 0.3917, 0.6572, 0.8516], ["O", 0.3825, 0.7334, 0.9916], ["Ta", 0.5963, 0.9065, 0.2827], ["Ta", 0.0152, 0.3536, 0.5242], ["O", 0.725, 0.897, 0.1944], ["O", 0.3841, 0.9827, 0.6839], ["O", 0.368, 0.9518, 0.4637], ["O", 0.2647, 0.3256, 0.8346], ["Ta", 0.2491, 0.2538, 0.3289], ["Ta", 0.9103, 0.5558, 0.3237], ["O", 0.2102, 0.7786, 0.6072], ["O", 0.9668, 0.2021, 0.5058], ["O", 0.5526, 0.6325, 0.8874], ["Ta", 0.2931, 0.8023, 0.4742], ["O", 0.9638, 0.5901, 0.0361], ["O", 0.8072, 0.5861, 0.1996], ["O", 0.6178, 0.1133, 0.9247], ["O", 0.4936, 0.8652, 0.156], ["O", 0.4159, 0.7659, 0.7437], ["Si", 0.9683, 0.0759, 0.5561], ["O", 0.3975, 0.5007, 0.7935], ["Si", 0.6447, 0.9899, 0.8696], ["Ta", 0.6148, 0.2663, 0.9663], ["O", 0.0219, 0.9944, 0.4587], ["O", 0.6814, 0.4744, 0.7899], ["O", 0.9373, 0.5051, 0.8053], ["Ta", 0.8207, 0.3966, 0.7982], ["O", 0.2341, 0.058, 0.8422], ["O", 0.0582, 0.812, 0.1553], ["Si", 0.5137, 0.1943, 0.2378], ["O", 0.7083, 0.9243, 0.9706], ["O", 0.2313, 0.6673, 0.8096], ["O", 0.0667, 0.184, 0.8784], ["O", 0.1621, 0.5914, 0.1418], ["O", 0.0328, 0.6559, 0.3283], ["Si", 0.5405, 0.666, 0.4475], ["Ta", 0.7004, 0.957, 0.5858], ["Ta", 0.464, 0.3801, 0.4296], ["O", 0.0301, 0.6914, 0.7111], ["O", 0.1975, 0.1071, 0.3805], ["O", 0.5489, 0.0645, 0.2664], ["O", 0.5176, 0.5318, 0.4122], ["O", 0.701, 0.0046, 0.7468], ["O", 0.3799, 0.218, 0.4586], ["O", 0.7672, 0.2963, 0.9191], ["O", 0.2574, 0.6842, 0.3716], ["O", 0.4595, 0.3807, 0.5953], ["O", 0.0316, 0.5, 0.6001], ["Si", 0.3808, 0.8364, 0.0857], ["Si", 0.9617, 0.5775, 0.6869], ["Si", 0.7721, 0.6862, 0.5474], ["O", 0.3771, 0.207, 0.2328], ["O", 0.8257, 0.6525, 0.4259], ["O", 0.5691, 0.8687, 0.6316], ["O", 0.8171, 0.754, 0.0515], ["O", 0.9959, 0.4634, 0.2146], ["O", 0.5745, 0.2338, 0.1179], ["O", 0.9682, 0.1928, 0.092], ["Si", 0.4752, 0.8902, 0.7269], ["Si", 0.6354, 0.5293, 0.9125], ["O", 0.1039, 0.2962, 0.6615], ["O", 0.1759, 0.8748, 0.3654], ["Si", 0.0557, 0.5104, 0.101], ["O", 0.5254, 0.9222, 0.8504], ["Ta", 0.0978, 0.2486, 0.0516], ["O", 0.1222, 0.8663, 0.7933], ["O", 0.7854, 0.8191, 0.5801], ["O", 0.3378, 0.9494, 0.018], ["O", 0.7525, 0.5575, 0.9783], ["O", 0.5571, 0.2897, 0.3337]]}, "structure_after_r2scan": {"lattice_angstrom": [[12.047, 0.344, -0.06], [0.344, 11.662, 0.187], [-0.06, 0.187, 11.404]], "sites_fractional": [["Si", 0.1398, 0.7446, 0.7512], ["Si", 0.1218, 0.0044, 0.3618], ["O", 0.9867, 0.0594, 0.6602], ["O", 0.8097, 0.043, 0.5286], ["O", 0.6268, 0.4256, 0.9983], ["O", 0.3328, 0.4, 0.3442], ["O", 0.1013, 0.9846, 0.0005], ["Ta", 0.1676, 0.7179, 0.2511], ["O", 0.4333, 0.7128, 0.5162], ["O", 0.8525, 0.5978, 0.6443], ["Si", 0.7981, 0.9103, 0.0753], ["O", 0.0899, 0.0288, 0.2243], ["O", 0.8953, 0.9933, 0.8835], ["Ta", 0.3875, 0.3633, 0.7494], ["Si", 0.2284, 0.0247, 0.9601], ["Si", 0.0361, 0.9524, 0.1262], ["O", 0.4916, 0.3257, 0.863], ["O", 0.1045, 0.4234, 0.0102], ["O", 0.2888, 0.7943, 0.183], ["O", 0.2363, 0.155, 0.9981], ["O", 0.3411, 0.2026, 0.6926], ["Si", 0.8448, 0.6548, 0.0451], ["Ta", 0.0199, 0.0147, 0.8172], ["O", 0.5585, 0.0786, 0.5587], ["Ta", 0.4103, 0.0813, 0.5724], ["O", 0.6491, 0.9114, 0.4297], ["O", 0.171, 0.268, 0.1916], ["Ta", 0.188, 0.2099, 0.7628], ["O", 0.6494, 0.6451, 0.5436], ["O", 0.911, 0.4408, 0.4143], ["O", 0.1352, 0.3385, 0.4157], ["O", 0.8662, 0.3171, 0.6544], ["O", 0.5638, 0.7342, 0.3357], ["O", 0.9047, 0.9766, 0.1169], ["Ta", 0.3903, 0.6591, 0.86], ["O", 0.4023, 0.716, 0.0119], ["Ta", 0.5985, 0.8888, 0.2773], ["Ta", 0.0107, 0.3437, 0.5092], ["O", 0.7305, 0.8788, 0.196], ["O", 0.4133, 0.0006, 0.7225], ["O", 0.3574, 0.9471, 0.5013], ["O", 0.2393, 0.3468, 0.8174], ["Ta", 0.2531, 0.2505, 0.329], ["Ta", 0.9146, 0.5757, 0.3155], ["O", 0.2064, 0.7696, 0.6259], ["O", 0.9485, 0.2037, 0.4737], ["O", 0.5473, 0.6072, 0.8712], ["Ta", 0.2936, 0.7941, 0.4942], ["O", 0.9721, 0.6121, 0.0164], ["O", 0.8216, 0.627, 0.1832], ["O", 0.5814, 0.1296, 0.8846], ["O", 0.4881, 0.8708, 0.153], ["O", 0.411, 0.7806, 0.7593], ["Si", 0.9365, 0.0757, 0.5267], ["O", 0.3673, 0.5208, 0.7754], ["Si", 0.6458, 0.0046, 0.8732], ["Ta", 0.6151, 0.2644, 0.9653], ["O", 0.0138, 0.9947, 0.4431], ["O", 0.7065, 0.4635, 0.7896], ["O", 0.9424, 0.4696, 0.8158], ["Ta", 0.8334, 0.362, 0.7974], ["O", 0.2072, 0.0401, 0.8167], ["O", 0.0639, 0.8202, 0.1633], ["Si", 0.5144, 0.1827, 0.2406], ["O", 0.7113, 0.989, 0.9973], ["O", 0.2305, 0.6945, 0.8476], ["O", 0.0538, 0.1957, 0.8613], ["O", 0.1645, 0.5982, 0.1426], ["O", 0.0388, 0.6601, 0.3351], ["Si", 0.5444, 0.6551, 0.4525], ["Ta", 0.6946, 0.949, 0.5864], ["Ta", 0.46, 0.3741, 0.4304], ["O", 0.0475, 0.6535, 0.7314], ["O", 0.2001, 0.1076, 0.393], ["O", 0.5551, 0.0518, 0.2719], ["O", 0.5182, 0.5224, 0.4189], ["O", 0.7072, 0.0025, 0.7479], ["O", 0.375, 0.2175, 0.4671], ["O", 0.7651, 0.2578, 0.9088], ["O", 0.2577, 0.677, 0.3899], ["O", 0.4531, 0.3786, 0.6005], ["O", 0.039, 0.4689, 0.6108], ["Si", 0.3795, 0.8297, 0.0891], ["Si", 0.9719, 0.5511, 0.6993], ["Si", 0.7781, 0.681, 0.5526], ["O", 0.3804, 0.1958, 0.2334], ["O", 0.8272, 0.6664, 0.4225], ["O", 0.5743, 0.8583, 0.646], ["O", 0.8321, 0.7907, 0.0158], ["O", 0.9975, 0.4791, 0.2045], ["O", 0.5749, 0.2199, 0.117], ["O", 0.9736, 0.2226, 0.0821], ["Si", 0.4924, 0.8867, 0.7503], ["Si", 0.6561, 0.5291, 0.9074], ["O", 0.113, 0.2456, 0.6296], ["O", 0.1853, 0.8767, 0.3774], ["Si", 0.0606, 0.5274, 0.0915], ["O", 0.5573, 0.903, 0.873], ["Ta", 0.1028, 0.2614, 0.0378], ["O", 0.0765, 0.8617, 0.7898], ["O", 0.7877, 0.8107, 0.5969], ["O", 0.3243, 0.9329, 0.0015], ["O", 0.7566, 0.596, 0.9619], ["O", 0.5524, 0.2776, 0.3371]]}, "run_times": ["r²SCAN and HSE06 on the channel's crystal in our DFT code (8 atoms): 85 s on 16 vCPUs (Intel Xeon).", "melt, quench and vibrations of the glass with PET-MAD, 6 runs (104 atoms): 1,718 to 2,191 s each on 4 vCPUs (AMD EPYC).", "r²SCAN relaxation of the glass in our DFT code, 6 runs (104 atoms): 182 to 539 s each on 16 vCPUs (AMD EPYC, Intel Xeon).", "levels of the glass in our DFT code, once with HSE06 and twice with dielectric-dependent PBE0, 6 runs (104 atoms): 229 to 577 s each on 16 vCPUs (AMD EPYC, Intel Xeon).", "melt and quench of the insulator on the channel with PET-MAD, 10 runs (230 atoms): 535 to 1,407 s each on 16 vCPUs (AMD EPYC, Intel Xeon).", "r²SCAN relaxation of the stack in our DFT code, 10 runs (230 atoms): 149 to 795 s each on 16 vCPUs (AMD EPYC, Intel Xeon)."]}